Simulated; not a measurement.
{"formula": "CaMg(CO3)2", "space_group": "R-3", "property": "a structure, formation energy and energy above competing phases from up to four learned potentials", "method": {"name": "a look by learned potentials, starting from the crystal as relaxed in r²SCAN", "program": "UPET 0.3.1; MACE 0.3.16; ASE 3.30", "run_in": "the learned potential PET-MAD", "as_run": ["Learned potentials relaxed the crystal again, with its symmetry kept, so the structure and all values here come from their relaxations and not from DFT's. They give no moments and no gap. This is PET-MAD's structure."], "in_general": "Up to four learned potentials, and not DFT, relax the crystal, its elements and its likeliest competing phases: PET-MAD 1.6 and PET-OMATPES, which learned r²SCAN, and PET-OMat and MACE-MPA-0, which learned PBE. The first that suits it gives the values. None has dispersion or tells magnetic orders apart. For nine in ten dense, nonmagnetic crystals, volume was within 1% of r²SCAN's, and energy above competing phases within 25 meV per atom. ASE relaxes each structure, and our own scripts compare their energies. A gas is taken as a solid, with a fixed correction to r²SCAN's gas in the potentials that learned that functional."}, "notes": ["potential | learned from | space group | volume (Å³ per atom) | formation energy (eV per atom) | height above the lowest mixture (meV per atom)", "Fixed settings of the potentials' relaxations of a crystal and its competing phases, unless a run says otherwise: BFGS moves the atoms and the cell together, in steps of up to 0.15 Å, until the forces are under 0.003 eV/Å or ten energies in a row lie within 0.04 meV per atom. It stops after 300 steps, or fewer in a cell of over 20 atoms, and has then settled only if its energy moved by under 2 meV per atom in the last fifth of those steps."], "values": {"volume_in_a_learned_potential_at_its_own_relaxed_structure_in_Å³_per_atom": 10.65, "formation_energy_in_a_learned_potential_at_its_own_relaxed_structures_in_eV_per_atom": -2.333, "energy_above_competing_phases_in_a_learned_potential_at_its_own_relaxed_structures_in_meV_per_atom": -5}, "structure": {"cell": {"a": 4.81, "c": 15.938}, "sites": [["Ca", "3a", 0, 0, 0], ["Mg", "3b", 0, 0, 0.5], ["C", "6c", 0, 0, 0.2427], ["O", "18f", 0.0344, 0.2827, 0.2437]], "relaxed_in": "r²SCAN", "starting_structure": "a measured one from the Crystallography Open Database"}, "notes_on_the_results": {"notes": ["Learned potentials relaxed the crystal again, with its symmetry kept, so the structure and all values here come from their relaxations and not from DFT's. They give no moments and no gap. This is PET-MAD's structure.", "Relaxed CaMg(CO₃)₂: space group R-3, 10 atoms in the primitive cell, 10.65 Å³ per atom, 2.88 g/cm³", "{\"group\": \"R-3\", \"cell\": {\"a\": 4.81, \"c\": 15.94}, \"sites\": [[\"Ca\", \"3a\", 0, 0, 0], [\"Mg\", \"3b\", 0, 0, 0.5], [\"C\", \"6c\", 0, 0, 0.2425], [\"O\", \"18f\", 0.0343, 0.2825, 0.2436]]}", "Neighbours: Ca has 6 O at 2.38 Å [CaO₆ octahedron]. Mg has 6 O at 2.08 Å [MgO₆ octahedron]. C has 3 O at 1.28 Å. O has 1 C at 1.28 Å, 1 Mg at 2.08 Å and 1 Ca at 2.38 Å. The shortest Ca–Mg distance is 3.84 Å.", "PET-MAD | r²SCAN | R-3 | 10.65 | −2.333 | −5", "PET-OMATPES | r²SCAN | R-3 | 10.65 | −2.287 | −5", "PET-OMat | PBE | R-3 | 11.06 | −2.154 | −3", "MACE-MPA-0 | PBE | R-3 | 11.03 | −2.101 | −5", "Each potential's energies are on its own scale. It relaxed the elements too, and the listed phases that were likeliest to compete: 12 compounds of other formulas. In PET-MAD the energy above these competing phases is −5 meV per atom, which is the height above the mixture.", "In PET-MAD, the lowest mixture is 67% CaMg₃(CO₃)₄ (from the Materials Project, space group R32) and 33% CaCO₃ (from the Materials Project, space group R-3c), by atoms. In PET-OMATPES, it is 50% CaCO₃ (from the Materials Project, space group Pnma) and 50% MgCO₃ (from the Materials Project, space group R-3c), by atoms. In PET-OMat and MACE-MPA-0, it is 50% CaCO₃ (from the Materials Project, space group R-3c) and 50% MgCO₃ (from the Materials Project, space group R-3c), by atoms.", "Relaxing the crystal took 6 steps in PET-MAD, 10 steps in PET-OMATPES (from PET-MAD's result), 18 steps in PET-OMat and 17 steps in MACE-MPA-0."]}, "run_times": {"this_calculation": ["The learned potentials MACE-MPA-0, PET-MAD, PET-OMat and PET-OMATPES, relaxation in each, 19 runs: from 21 s (10 atoms) to 1.8 min (90 atoms) on 4 vCPUs, summing to 13 min."]}}